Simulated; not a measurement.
{"formula": "Ba2CaCo2O6", "space_group": "R-3m", "property": "refractive index and optical absorption", "method": {"name": "r²SCAN+U by independent particles, moved to HSE06's gap, without excitons, local fields, phonons or spin–orbit coupling", "program": "dft", "known_error": "We have no test on magnets, and in our tests on 54 other crystals with direct gaps over 1.2 eV, it missed the refractive index measured below the gap by 3% on average."}, "notes": ["In a magnet one shift for all transitions is crude, and those within an ion's own shell, which colour many such crystals, are missing.", "The onsets share the error of HSE06's gap. In our tests on 44 magnetic insulators of 3d metals, HSE06 missed the measured gap, mostly an edge of absorption, by 0.7 eV on average, and was usually too wide.", "The remaining notes are on the crystal's structure and ground state.", "In our tests on oxides, the gap in r²SCAN with a U missed measured ones by 0.5 eV on average, and was about as often too wide as too narrow.", "r²SCAN+U can choose the wrong magnetic order, or give one to a crystal that really has none."], "caution": "Some of these results are doubtful; see the notes after them.", "values": {"refractive_index_at_long_wavelengths": 1.94, "electronic_permittivity": 3.78, "refractive_index_at_589_nm": 2.01, "refractive_index_at_589_nm_by_polarisation": {"across c": 2.09, "along c": 1.83}, "birefringence_at_long_wavelengths": 0.226, "birefringence_at_589_nm": 0.276, "abbe_number": 20, "onset_of_direct_absorption_at_1_per_μm_eV": 3.63, "onset_above_band_gap_eV": 0.09, "onset_of_direct_absorption_at_10_per_μm_eV": 4.04, "direct_absorption_at_589_nm_per_μm": 0, "efficiency_of_an_ideal_solar_cell_0.5_μm_thick_by_direct_absorption_percent": 0.7}, "structure": {"cell": {"a": 5.995, "c": 17.656}, "sites": [["Ba", "6c", 0, 0, 0.2106], ["Ca", "3a", 0, 0, 0], ["Co", "6c", 0, 0, 0.4187], ["O", "18h", 0.1639, 0.8361, 0.089]], "relaxed_in": "r²SCAN+U (U = 2.3 eV on Co)", "starting_structure": "a calculated one from the Alexandria database"}, "ground_state": {"method": "r²SCAN+U", "program": "dft", "energy_above_hull_meV_per_atom": 82, "magnetic_order": "antiferromagnetic"}, "notes_on_the_results": {"notes": ["Every transition is moved up by 1.28 eV, which makes the least direct gap 3.56 eV, as in HSE06. That is also its band gap, to within 0.02 eV.", "The transition across r²SCAN+U's least direct gap is weak: its Kane energy 2|p|²/m is 0.02 eV, as a mean over polarisations (0.01 across c and 0.02 along c). That is summed over the 3 transitions within about 0.03 eV of the lowest. The first transition at that point whose mean Kane energy is 1 eV or more lies 2.25 eV higher.", "Some polarisation reaches 1 per μm at 3.59 eV, and at 3.83 eV all of them do, a spread of 0.24 eV. By axis, it is first reached at 3.63 eV across c and 3.64 eV along c.", "Up to 11 eV, the mean ε₂, smoothed by 0.1 eV, has 5 peaks, of which the lowest in energy and the most prominent are 2.0 at 4.2 eV, 4.0 at 5.1 eV, 4.1 at 5.7 eV and 4.4 at 9.1 eV.", "The order of its spins splits polarisations that the given structure makes alike, so the spread of the onsets is unsure, and the birefringence may owe something to that order."]}, "run_times": {"this_property": ["HSE06 single point with band energies (22 atoms, 18 k-points, bands at 7 k-points, spin-polarised): 73 s on 16 vCPUs (AMD EPYC).", "r²SCAN+U single point with independent-particle optics (22 atoms, 128 k-points, 225 bands, k·p interpolation between the k-points, spin-polarised): 2.4 min on 16 vCPUs (AMD EPYC).", "r²SCAN+U single point with independent-particle optics (22 atoms, 128 k-points, 1 k-point for the optics, 84 empty bands, spin-polarised): 81 s on 16 vCPUs (AMD EPYC).", "Together these used 79 vCPU-minutes."]}}